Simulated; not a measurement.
{"formula": "NaPdCl4", "space_group": "P2_1/c", "property": "magnetic ground state among collinear orders", "method": {"name": "r²SCAN+rVV10", "program": "dft", "known_error": "On insulators without a U in our tests, it told rightly whether a magnet has a net moment or is an antiferromagnet in 124 of 135, missed measured ordered moments by 0.4 μB on average, and gave an order to 9 of 22 that really have none. Its competing phases and elements may have used any of our builds. Put on one zero, their energies agreed within 0.13 meV per atom in nine of ten, but about one magnetic run in fifty ended in another state."}, "notes": ["The moments are spins alone, and a site's is that within a sphere whose radius is about 0.4 of its atom's shortest bond.", "A label such as Cl2 counts that element's sites, in the structure's order.", "Without a U, the gap in r²SCAN+rVV10 of a compound with moments on an open d shell can be several times too narrow."], "caution": "Some of these results are doubtful; see the notes after them.", "values": {"magnetic_order": "antiferromagnetic", "kind_of_order_is_decided_in_this_method": true, "net_moment_μB_per_formula_unit": 0.0, "site_moments_μB": {"Pd": [0.54, -0.54], "Cl2": [0.17, -0.17, 0.11, -0.11]}, "list_of_orders": [{"order": "the ground state's order (spins opposed in half of the Pd–Pd pairs at 3.73 Å, 1/4 at 5.99 Å and none at 6.70 Å)", "energy_meV_per_magnetic_atom": -2.1}, {"order": "spins opposed in half of the Pd–Pd pairs at 3.73 Å, 3/4 at 5.99 Å and none at 6.70 Å", "energy_meV_per_magnetic_atom": -0.8}, {"order": "spins opposed in none of the Pd–Pd pairs at 3.73 Å, all at 5.99 Å and all at 6.70 Å", "energy_meV_per_magnetic_atom": -0.7}, {"order": "spins opposed in none of the Pd–Pd pairs at 3.73 Å, all at 5.99 Å and none at 6.70 Å", "energy_meV_per_magnetic_atom": -0.6}, {"order": "parallel spins", "energy_meV_per_magnetic_atom": 0}, {"order": "spins opposed in all of the Pd–Pd pairs at 3.73 Å, half at 5.99 Å and none at 6.70 Å", "energy_meV_per_magnetic_atom": 10.5}]}, "structure": {"cell": {"a": 6.701, "b": 3.73, "c": 11.39, "beta": 105.17}, "sites": [["Na", "2a", 0, 0, 0], ["Pd", "2d", 0.5, 0, 0.5], ["Cl", "4e", 0.1636, 0.0003, 0.375], ["Cl", "4e", 0.4133, 0.5455, 0.6223]], "relaxed_in": "r²SCAN+rVV10", "starting_structure": "a calculated one from the Alexandria database"}, "ground_state": {"method": "r²SCAN+rVV10", "program": "dft", "energy_above_hull_meV_per_atom": 39}, "notes_on_the_results": {"notes": ["By their coarse meshes of k-points, the list's energies can be several meV off.", "Spins are opposed in half of the Pd–Pd pairs at 3.73 Å. The spins form (011) layers 3.5 Å apart, two up and two down.", "This is the lowest state found from 16 collinear starts. The list's distances and energies, per Pd, are from rougher runs with fewer k-points, on the structure relaxed from parallel spins. With the two compared states relaxed and with the full k-points, this state lies 2.4 meV per Pd below parallel spins. The list leaves out further states, from −0.4 up."]}}